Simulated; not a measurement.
{"formula": "RbSnPSe4", "space_group": "P2_1/m", "property": "Bader charges", "method": {"name": "r²SCAN+rVV10, with Bader's analysis of the density", "program": "our DFT code", "known_error": "In our tests on over 100 crystals, our DFT code's and VASP's mean charges of an element differed by 0.01 e in the median, and by about 0.3 e at most, in perchlorates, where our DFT code's match a calculation with all the electrons."}, "notes": ["Sites are numbered by element in the order of the structure's list, and are given only where an element's atoms differ by 0.05 e or more.", "A Bader charge is not an oxidation state: in a salt it's usually smaller, and in an alloy it also counts how the atoms share the space.", "Our own script averages the atoms' charges, and gives any maximum of the density on a bond between two like atoms of a non-metal or metalloid to those atoms.", "The values leave out spin–orbit coupling.", "The remaining notes are on the crystal's structure and ground state.", "The gap in r²SCAN+rVV10 is typically 20 to 30% too narrow, by our tests."], "values": {"mean_charges_e": {"Rb": 0.82, "Sn": 1.02, "P": 0.55, "Se": -0.6}, "charges_of_unlike_sites_e": {"Se1": -0.59, "Se2": -0.64, "Se3": -0.58}, "mean_basin_volumes_Å3": {"Rb": 28.8, "Sn": 23.5, "P": 14.2, "Se": 34.4}}, "structure": {"cell": {"a": 6.673, "b": 6.941, "c": 9.349, "beta": 109.44}, "sites": [["Rb", "2e", 0.2181, 0.25, 0.4288], ["Sn", "2e", 0.2642, 0.25, 0.9654], ["P", "2e", 0.6975, 0.25, 0.8125], ["Se", "2e", 0.8913, 0.25, 0.0571], ["Se", "2e", 0.9014, 0.25, 0.6704], ["Se", "4f", 0.512, 0.0041, 0.2342]], "relaxed_in": "r²SCAN+rVV10", "starting_structure": "a calculated one, made by putting other elements into a structure from the Materials Project or the Crystallography Open Database and relaxing it with the learned potential PET-OMat"}, "ground_state": {"method": "r²SCAN+rVV10", "program": "our DFT code", "energy_above_hull_meV_per_atom": 43, "magnetic_order": "none"}, "run_times": {"this_property": ["Our DFT code, r²SCAN+rVV10 single point with Bader charges (14 atoms, 96 k-points): 19 s on 16 vCPUs (Intel Xeon)."]}}